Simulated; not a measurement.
{"formula": "RhGa", "space_group": "Pm-3m", "property": "relaxed structure and ground state", "method": {"name": "AM05", "program": "VASP 6.6.1", "in_general": "The crystal is relaxed with density functional theory in VASP, a plane-wave PAW code, using AM05, a GGA functional, with spin. DFT starts from a learned potential's guess (PET-MAD or PET-OMat) where that lies near the starting structure, and from the starting structure too where the guess goes far. A few collinear magnetic orders are tried wherever a moment survives, and the relaxation keeps the starting symmetry unless such an order lowers it. All this is at 0 K, for perfectly ordered crystals, without zero-point energy, spin–orbit coupling, a Hubbard U or long-range dispersion forces. VASP gives the energies, forces and stresses, and our own optimiser moves the atoms and the cell, with the stress corrected for the finite cutoff."}, "values": {"volume_Å3_per_atom": 13.38, "density_g_per_cm3": 10.72, "formation_energy_eV_per_atom": -0.725, "band_gap_eV": 0.0, "magnetic_order": "none"}, "structure": {"cell": {"a": 2.991}, "sites": [["Rh", "1a", 0, 0, 0], ["Ga", "1b", 0.5, 0.5, 0.5]], "relaxed_in": "AM05", "starting_structure": "a measured one from the Crystallography Open Database", "before_relaxation": {"space_group": "Pm-3m", "cell": {"a": 3.003}, "sites": [["Rh", "1a", 0, 0, 0], ["Ga", "1b", 0.5, 0.5, 0.5]]}}, "measured": ["Measured at an unlisted temperature: a = 3.003 Å (Schulz et al., Journal of Phase Equilibria, 1991; COD 1540930). The relaxed volume is 1.2% smaller."], "notes_on_the_results": {"notes": ["Relaxed RhGa: space group Pm-3m, 2 atoms in the primitive cell, 13.38 Å³ per atom, 10.72 g/cm³", "Neighbours: Rh has 8 Ga at 2.59 Å and 6 Rh at 2.99 Å. Ga has 8 Rh at 2.59 Å and 6 Ga at 2.99 Å.", "Formation energy: −0.725 eV per atom, from fcc Rh (space group Fm-3m) and α-Ga (space group Cmce).", "Magnetism: no moments. No lower state came from starting with parallel spins.", "Band gap (AM05): none, so it is a metal. The density of states at the Fermi level, averaged over about 0.1 eV, is 0.32 per eV per atom."]}, "run_times": {"this_calculation": ["VASP, AM05 single point, 3 runs (2 atoms, light settings): from 6 s (1,458 k-points) to 13 s (256 k-points, spin-polarised) on 16 vCPUs, summing to 29 s.", "The learned potential PET-OMat, finite-difference Hessian to precondition DFT's relaxation, 2 runs (2 atoms): 9 to 13 s each on 4 vCPUs (Intel Xeon).", "VASP, AM05 relaxation, 2 runs (2 atoms, 3 steps): 34 s (13×13×13 k-mesh) and 38 s (4,394 k-points) on 16 vCPUs.", "VASP, AM05 single point with band energies (2 atoms, 1,458 k-points, bands at 146 k-points): 16 s on 16 vCPUs (AMD EPYC).", "Together these used 33 vCPU-minutes."]}}